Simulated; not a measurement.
{"formula": "Cd2OS", "space_group": "I-42d", "property": "phonon spectrum", "method": {"name": "harmonic phonons by finite displacements in r²SCAN", "program": "The DFT code for the forces and phonopy 4.13 for the interpolation, with our own scripts for the force constants and sums", "known_error": "In our tests of r²SCAN on insulators without moments, the highest optical frequency at Γ, without any longitudinal shift, was typically 1.3% from the measured one (91 crystals) and the entropy at 298 K 1.2% (62), with nine in ten within about 6 and 4%, but one soft polar mode was 30% too low."}, "notes": ["The force constants are from frozen waves at 4 distinct wavevectors, on a superlattice that is at least 10 Å across.", "The LO–TO splitting is from Born charges and ε∞ found by perturbation theory with r²SCAN.", "The optical frequencies at Γ are without the shift of the longitudinal modes.", "The sums over the modes are given whether or not the crystal survives to each temperature, and leave out anharmonicity and thermal expansion.", "An instability between the calculated wavevectors could be missed, as could a weak one to a uniform strain.", "The Debye temperature is that of a Debye spectrum with the same mean frequency, and can lie far from the usual one, which rests on the sound waves.", "The dispersion's lines are in the reciprocal axes of the conventional cell, and run from Γ up to the wave that doubles the primitive cell. A point with * is interpolated, which is least sure for the lowest branches, and can make a real mode imaginary. At ζ = 0 the longitudinal modes have their shift for that direction.", "Wavevectors q are in the reciprocal axes of the conventional cell.", "The remaining notes are on the crystal's structure and ground state.", "The gap of an oxide of Zn, Cd, In or tetravalent Sn in r²SCAN is often half the real one."], "structure": {"cell": {"a": 5.477, "c": 10.806}, "sites": [["Cd", "8d", 0.1973, 0.25, 0.125], ["O", "4a", 0, 0, 0], ["S", "4b", 0, 0, 0.5]], "relaxed_in": "r²SCAN", "starting_structure": "a calculated one from the Alexandria database"}, "values": {"has_imaginary_modes": false, "highest_frequency_cm-1": 447, "optical_frequencies_at_gamma_cm-1": [55, 55, 84, 88, 88, 91, 136, 144, 183, 227, 245, 245, 280, 284, 284, 386, 386, 394, 406, 406, 436], "highest_longitudinal_frequency_at_gamma_cm-1": 447, "frequencies_at_zone_boundary_cm-1": {"q = (1/2, 1/2, 0)": [37, 37, 42, 42, 55, 55, 84, 84, 133, 133, 161, 161, 240, 240, 269, 269, 278, 278, 385, 385, 406, 406, 428, 428], "q = (0, 0, 1)": [40, 40, 55, 55, 66, 66, 78, 78, 112, 112, 165, 165, 254, 254, 272, 272, 277, 277, 385, 385, 405, 405, 442, 442], "q = (1/2, 0, 1/2)": [42, 45, 59, 59, 71, 74, 86, 96, 118, 120, 134, 168, 237, 256, 257, 283, 284, 294, 387, 392, 400, 409, 435, 444]}, "dispersion_cm-1": {"(ζ, 0, 0)": {"ζ = 0": [0, 0, 0, 55, 55, 85, 88, 88, 91, 136, 144, 183, 227, 245, 280, 284, 284, 290, 386, 394, 406, 406, 436, 437], "ζ = 1/4*": [23, 32, 56, 59, 60, 79, 83, 85, 94, 131, 144, 178, 231, 250, 269, 282, 285, 295, 387, 389, 408, 413, 427, 443], "ζ = 1/2*": [38, 49, 52, 59, 70, 82, 83, 94, 110, 122, 139, 167, 239, 256, 257, 278, 284, 298, 386, 387, 409, 417, 424, 444], "ζ = 3/4*": [43, 51, 53, 61, 62, 74, 76, 86, 116, 120, 152, 163, 248, 256, 258, 274, 280, 291, 386, 387, 407, 409, 436, 443], "ζ = 1": [40, 40, 55, 55, 66, 66, 78, 78, 112, 112, 165, 165, 254, 254, 272, 272, 277, 277, 385, 385, 405, 405, 442, 442]}, "(ζ, ζ, 0)": {"ζ = 0": [0, 0, 0, 55, 55, 85, 88, 88, 91, 136, 144, 183, 227, 245, 280, 284, 284, 290, 386, 394, 406, 406, 436, 437], "ζ = 1/8*": [16, 27, 42, 55, 60, 82, 83, 87, 92, 134, 145, 181, 229, 246, 278, 283, 284, 288, 388, 391, 406, 411, 435, 436], "ζ = 1/4*": [29, 44, 53, 57, 68, 75, 82, 88, 90, 133, 149, 175, 234, 246, 276, 280, 281, 283, 388, 390, 404, 416, 428, 435], "ζ = 3/8*": [37, 39, 48, 54, 57, 63, 77, 88, 116, 136, 154, 168, 238, 243, 273, 274, 277, 279, 386, 388, 403, 415, 423, 433], "ζ = 1/2": [37, 37, 42, 42, 55, 55, 84, 84, 133, 133, 161, 161, 240, 240, 269, 269, 278, 278, 385, 385, 406, 406, 428, 428]}, "(0, 0, ζ)": {"ζ = 0": [0, 0, 0, 55, 55, 85, 88, 88, 91, 136, 144, 183, 245, 245, 264, 280, 284, 284, 386, 386, 406, 406, 436, 447], "ζ = 1/4*": [15, 15, 32, 55, 55, 82, 86, 87, 87, 136, 148, 181, 246, 246, 265, 279, 283, 283, 386, 386, 406, 406, 437, 446], "ζ = 1/2*": [29, 29, 54, 54, 61, 76, 77, 84, 84, 135, 155, 174, 249, 249, 266, 278, 280, 280, 386, 386, 406, 406, 438, 445], "ζ = 3/4*": [37, 37, 54, 54, 68, 70, 80, 80, 90, 128, 161, 169, 252, 252, 269, 275, 278, 278, 386, 386, 405, 405, 440, 444], "ζ = 1": [40, 40, 55, 55, 66, 66, 78, 78, 112, 112, 165, 165, 254, 254, 272, 272, 277, 277, 385, 385, 405, 405, 442, 442]}}, "density_of_states": {"bin_width_cm-1": 25, "percent_of_modes": [1, 9, 14, 10, 3, 7, 5, 0, 0, 6, 8, 11, 0, 0, 0, 8, 9, 8]}, "mean_frequency_cm-1": 213, "mean_frequency_by_element_cm-1": {"Cd": 108, "O": 389, "S": 246}, "debye_temperature_of_the_mean_frequency_K": 408, "widest_gap_cm-1": 87, "branch_groups": [{"branches": 12, "range_cm-1": [0, 183], "kinetic_energy_percent": {"Cd": 91}}, {"branches": 6, "range_cm-1": [227, 298], "kinetic_energy_percent": {"S": 86, "Cd": 12}}, {"branches": 2, "range_cm-1": [385, 394], "kinetic_energy_percent": {"O": 90}}, {"branches": 4, "range_cm-1": [400, 447], "kinetic_energy_percent": {"O": 93}}], "zero_point_energy_meV_per_atom": 39.6, "vibrational_free_energy_meV_per_atom": {"50 K": 39, "100 K": 34, "200 K": 14, "298 K": -15, "600 K": -146, "1000 K": -378}, "vibrational_entropy_J_per_K_mol_atoms": {"50 K": 5.5, "100 K": 12.8, "200 K": 24.4, "298 K": 32.8, "600 K": 49.2, "1000 K": 61.7}, "isochoric_heat_capacity_J_per_K_mol_atoms": {"50 K": 7.9, "100 K": 13.5, "200 K": 19.8, "298 K": 22.2, "600 K": 24.2, "1000 K": 24.7}, "isochoric_specific_heat_at_298_K_J_per_g_K": 0.326, "mean_on_site_force_constant_N_per_m": {"Cd": 116, "O": 149, "S": 125}, "rms_displacement_along_one_axis_at_298_K_Å": {"Cd": 0.125, "O": 0.11, "S": 0.12}, "rms_displacement_along_one_axis_at_0_K_Å": {"Cd": 0.045, "O": 0.058, "S": 0.054}, "rms_displacement_by_axis_at_298_K_Å": {"Cd": {"c": 0.124, "perpendicular to c": 0.126}, "O": {"c": 0.107, "perpendicular to c": 0.111}, "S": {"c": 0.125, "perpendicular to c": 0.118}}}, "ground_state": {"method": "r²SCAN", "program": "dft", "energy_above_hull_meV_per_atom": 72, "magnetic_order": "none"}, "notes_on_the_results": {"notes": ["The zone's boundary is listed only where a wave doubles the cell. The softest mode there has 85% of its kinetic energy on Cd and 14% on S."]}, "run_times": {"this_property": ["r²SCAN single point (8 atoms, 8×8×8 k-mesh): 22 s on 4 vCPUs (AMD EPYC).", "r²SCAN single point, 30 runs: from 18 s (8 atoms, 8×8×8 k-mesh) to 48 s (16 atoms, 256 k-points) on 16 vCPUs, summing to 17 min.", "r²SCAN DFPT permittivity and Born charges with their ground state (8 atoms, 245 k-points, further k-points of its own for the field's response): 47 s on 16 vCPUs (AMD EPYC).", "phonopy, phonon spectrum and thermal properties from given force constants (8 atoms): 3 s on 4 vCPUs (AMD EPYC).", "phonopy, phonon density of states from given force constants (8 atoms): 2 s on 4 vCPUs (AMD EPYC).", "phonopy, phonon dispersion from given force constants (8 atoms): 2 s on 4 vCPUs (AMD EPYC).", "Together these used 4.7 vCPU-hours."]}}